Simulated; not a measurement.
{"formula": "La6CSe5", "space_group": "C2/m", "property": "relaxed structure and formation energy", "method": {"name": "r²SCAN+rVV10", "program": "dft"}, "notes": ["A learned potential took the relaxation's first steps, and DFT finished it. No distortion of lower symmetry was looked for, except any that an order of spins or orbitals brings, so the crystal may be unstable against one.", "The hull is built from a list of measured and predicted phases of these elements, in the same method. Most of those were relaxed by a learned potential and then loosely by DFT, which in a few left the potential's cell as it was.", "The states at the Fermi level are averaged over about 0.1 eV.", "A label such as La1 counts that element's sites, in the structure's order.", "Our list of phases has no other structure of this formula, so none was compared."], "structure": {"cell": {"a": 7.361, "b": 12.724, "c": 7.343, "beta": 109.49}, "sites": [["La", "4i", 0.2259, 0, 0.7669], ["La", "8j", 0.2279, 0.1519, 0.2287], ["C", "2a", 0, 0, 0], ["Se", "2d", 0, 0.5, 0.5], ["Se", "4g", 0, 0.3343, 0], ["Se", "4h", 0, 0.1747, 0.5]], "relaxed_in": "r²SCAN+rVV10", "before_relaxation": {"source": "a guess, made by putting other elements into another crystal's structure, and relaxing or resizing it with learned potentials", "space_group": "C2/m", "cell": {"a": 7.392, "b": 12.755, "c": 7.374, "beta": 109.34}, "sites": [["La", "4i", 0.2245, 0, 0.7698], ["La", "8j", 0.2268, 0.1511, 0.2288], ["C", "2a", 0, 0, 0], ["Se", "2d", 0, 0.5, 0.5], ["Se", "4g", 0, 0.3341, 0], ["Se", "4h", 0, 0.1753, 0.5]]}}, "values": {"formation_energy_eV_per_atom": -1.952, "energy_above_hull_meV_per_atom": 0, "cohesive_energy_eV_per_atom": 5.83, "band_gap_eV": 0.0, "states_at_fermi_level_per_eV_per_atom": 0.45, "unenhanced_sommerfeld_coefficient_mJ_per_K2_per_mol_of_atoms": 1.07, "density_g_per_cm3": 6.35, "volume_Å3_per_atom": 27.01, "magnetic_order": "none", "dimensions_of_bonding": 3, "is_polar": false, "nearest_neighbours_Å": {"La–C": 2.74, "La–Se": 3.01}, "neighbours": {"La1": "1 C at 2.76 Å, 5 Se (2 at 3.02, 2 at 3.06 and 1 at 3.25 Å) and 4 La (2 at 3.87 and 2 at 3.90 Å) [LaCSe₅ octahedron, angles 85 to 95°]", "La2": "1 C at 2.74 Å, 5 Se (1 at 3.01, 3 at 3.02 and 1 at 3.19 Å) and 4 La (2 at 3.87, 1 at 3.88 and 1 at 3.90 Å) [LaCSe₅ octahedron, angles 84 to 96°]", "C": "6 La (4 at 2.74 and 2 at 2.76 Å)", "Se1": "6 La (4 at 3.01 and 2 at 3.25 Å)", "Se2": "6 La at 3.02 Å", "Se3": "6 La (2 at 3.02, 2 at 3.06 and 2 at 3.19 Å)"}, "lowest_mixture_of_other_formulas": [{"formula": "LaSe", "space_group": "Fm-3m", "share_of_atoms": 0.5, "formation_energy_eV_per_atom": -2.274, "structure_is_from": "the Materials Project"}, {"formula": "La3CSe2", "space_group": "Fddd", "share_of_atoms": 0.5, "formation_energy_eV_per_atom": -1.62, "structure_is_from": "Alexandria"}], "energy_above_that_mixture_meV_per_atom": -5}, "notes_on_the_results": {"notes": ["Through its 1 C and 5 Se, each La shares edges with 12 La, and corners with 6 La (La–C/Se–La 169 to 180°).", "The formation energy is relative to double hcp La, graphite and trigonal Se.", "The relaxed crystal is itself among the listed phases, one built by analogy with a form of Nd₆CSe₅.", "No lower state came from starting with parallel spins."], "on_the_method": {"known_error": "On compounds with a large volume per atom in our tests, it missed measured formation enthalpies by 0.06 eV per atom and volumes by 1.7% on average. Its competing phases and elements may have used any of our builds. Put on one zero, their energies agreed within 0.13 meV per atom in nine of ten, but about one magnetic run in fifty ended in another state."}}, "run_times": {"relaxation_and_ground_state": ["The learned potential PET-MAD, first guess at the structure, which DFT may not use (12 atoms): 11 s on 4 vCPUs (AMD EPYC).", "r²SCAN+rVV10 single point (12 atoms, 3×3×3 k-mesh, spin-polarised): 27 s on 4 vCPUs (AMD EPYC).", "r²SCAN+rVV10 single point, 4 runs (12 atoms): from 9 s (5×5×5 k-mesh, light settings) to 17 s (288 k-points) on 16 vCPUs (AMD EPYC), summing to 55 s.", "r²SCAN+rVV10 relaxation (12 atoms, 5×5×5 k-mesh, 4 steps): 14 s on 16 vCPUs (AMD EPYC).", "r²SCAN+rVV10 single point with band energies (12 atoms, 135 k-points, bands at 241 k-points): 38 s on 16 vCPUs (AMD EPYC).", "Together these used 31 vCPU-minutes."]}}